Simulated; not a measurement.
{"formula": "Ba8Bi3Sb2", "space_group": "Cmmm", "property": "orbital make-up of the electronic states", "method": {"name": "r²SCAN+rVV10, with Löwdin's projections of the states", "program": "our DFT code", "known_error": "In our tests on 61 crystals, our DFT code and VASP agreed within 0.05 eV on a centre and 1 point on a share nine times in ten, but another choice of orbitals often changes a share by 10 to 60% of itself, and typically moves a centre by 0.1 eV, or by 0.3 for an early metal's d and 0.7 for a metal's p."}, "notes": ["Our DFT code projects the states on free atoms' orbitals, made orthogonal by Löwdin's method, and our own script averages over energy, so counts and shares are approximate.", "A shell's centre is the mean energy of the middle 80% of its filled states, over all its element's atoms, and its marks are the means around their 10% and 90% points. Its count includes its share of the bonds, so a formally empty shell has one too.", "Energies are from the Fermi level, and states are counted down to −17 eV. A shell may have gaps between its marks, so its centre is a mean and needn't be a level. Weight in a distant band can pull a mark far out, and the centre too.", "Densities of states are of both spins, and are converged to about 5%, except beside narrow peaks and in dips. Those at the Fermi level are averaged over about 0.1 eV, so beside a steep edge they take in its tail.", "The rest of the states lies in shells that aren't named, such as most elements' outer s, or in no orbital, as between the atoms. Most metals' empty p shells aren't projected on, so their neighbours' counts and shares take in part of that weight.", "The empty d shell of Ba is projected on for the shares, and not for the counts.", "The d shell of Ba is wide enough to take in part of the neighbours' states, so its weight at the Fermi level can be too high.", "These states are calculated without spin–orbit coupling, which would split Ba 5p, Bi 6p and Sb 5p."], "caution": "The crystal's structure or ground state is in some doubt; see the notes after the results.", "structure": {"cell": {"a": 11.921, "b": 16.852, "c": 5.933}, "sites": [["Ba", "4i", 0, 0.1304, 0], ["Ba", "4i", 0, 0.3838, 0], ["Ba", "8q", 0.2365, 0.3759, 0.5], ["Bi", "2c", 0.5, 0, 0.5], ["Bi", "4g", 0.2281, 0, 0], ["Sb", "4j", 0, 0.2387, 0.5]], "relaxed_in": "r²SCAN+rVV10", "starting_structure": "a calculated one from the Alexandria database"}, "values": {"filled_shells": {"Ba 5p": {"electrons_per_atom": 6.0, "centre_eV": -14.58, "lower_mark_eV": -14.9, "upper_mark_eV": -14.3}, "Bi 6s": {"electrons_per_atom": 1.8, "centre_eV": -10.31, "lower_mark_eV": -10.9, "upper_mark_eV": -10.1}, "Bi 6p": {"electrons_per_atom": 4.9, "centre_eV": -1.84, "lower_mark_eV": -2.7, "upper_mark_eV": -0.9}, "Sb 5s": {"electrons_per_atom": 1.8, "centre_eV": -8.77, "lower_mark_eV": -8.8, "upper_mark_eV": -8.7}, "Sb 5p": {"electrons_per_atom": 4.9, "centre_eV": -2.01, "lower_mark_eV": -2.7, "upper_mark_eV": -1.3}}, "states_at_the_fermi_level_per_eV_per_atom": 0.22, "mean_states_per_eV_per_atom_in_ranges_from_the_fermi_level": {"−1.5 to 0 eV": 0.36, "−0.3 to 0 eV": 0.17, "0 to 0.3 eV": 0.34, "0 to 1.5 eV": 0.87}, "shares_at_the_fermi_level_percent": {"Ba 5d": 68, "Bi 6p": 8, "Sb 5p": 5, "Bi 6s": 3, "the rest": 16}, "states_at_the_fermi_level_per_eV_per_atom_of_its_element": {"Ba 5d": 0.24, "Bi 6s": 0.024, "Bi 6p": 0.077, "Sb 5s": 0.007, "Sb 5p": 0.068}}, "ground_state": {"method": "r²SCAN+rVV10", "program": "our DFT code", "energy_above_hull_meV_per_atom": 88, "magnetic_order": "ferromagnetic", "kind_of_order_is_decided_in_this_method": false}, "notes_on_the_results": {"notes": ["Within 1.5 eV of the Fermi level the density of states, per eV and atom and averaged over about 0.1 eV, is highest (1.74) at +1.25 eV. Within 1.5 eV of the Fermi level it is lowest (0.040) at −0.60 eV.", "The remaining notes are on the crystal's structure and ground state.", "The magnetic order is undecided, since the lowest states are too close to rank with confidence. DFT often gives a metal weak moments that the real one lacks, so this one's may not be real."]}, "run_times": {"this_property": ["Our DFT code, r²SCAN+rVV10 single point with density of states, 2 runs (13 atoms, 96 k-points, 539-point k-mesh for the density of states, spin-polarised): 2.7 to 2.8 min each on 16 vCPUs (AMD EPYC).", "Of these, the runs added for the analysis of the shells (methods run: r²SCAN+rVV10) used 43 vCPU-minutes.", "Of these, the runs added for the analysis of the Fermi level (methods run: r²SCAN+rVV10) used 45 vCPU-minutes.", "A calculation may also rest on runs that weren't added for it."]}}